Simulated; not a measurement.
{"step": "CH3CH2I* → CH2CH2I* + H*", "covered_by": "(EtCp)*, 3 in the cell, or 1.9 a nm²", "abbreviations": {"EtCp": "ethylcyclopentadienyl, C7H9"}, "face": "Rh(111)", "about": "Part of a network of reactions for the thermal atomic layer deposition of Rh on itself. The slab was cut from the crystal at rev-vdW-DF2's lattice (a = 3.811 Å), and is 6.6 Å thick, with its lowest 50% of atoms held. In rev-vdW-DF2's tests of this slab with Cl, CO and an adatom, a finer k-mesh than the energies' moved an energy of adsorption by up to 0.01 eV (0.6%), a wider cell (where the site was the same) by 0.04 eV (2.1%), and more held layers by 0.06 eV (3.0%), where the percentages are of those energies' mean size. The clean slab has no moment in rev-vdW-DF2, but r²SCAN+rVV10 has a magnetic state that is 3 meV an atom lower, which isn't used.", "method": "Plane-wave PAW DFT in our DFT code. rev-vdW-DF2 made the structures and vibrations, from starts that learned potentials proposed, and r²SCAN+rVV10, optB88-vdW and RPBE are single points on those structures. optB88-vdW is close kin to rev-vdW-DF2, so their agreement shows little. RPBE has no dispersion, so it binds large fragments too weakly, to the slab and to each other. A star marks what is adsorbed. Energies are electronic, with no zero-point energy unless they say so. PET-MAD ran with D3 dispersion. The slab is Rh100, with its lowest 50 atoms held, in a cell of 1.57 nm² by 25 Å, with a dipole correction. Its k-mesh is 2×2 shifted for structures and 3×3 for energies, which are extrapolated from a Gaussian smearing of 0.2 eV. Each energy had a search for lower electronic states. rev-vdW-DF2's also tested for a magnet, and the other methods have spin only where it found one. In a bond or a structure the slab's atoms are marked (s) and the layer's (l), and z is from the slab's highest atom under the layer alone. Atoms count as bonded within 1.22 times the sum of their covalent radii plus 0.1 Å, and hollows of different stacking aren't told apart. Wavenumbers are with the slab held still, so by the reduced mass the stretch of a bond to one of its atoms is too low, by up to about half where that atom is much the lighter. The layer is held still too, so the stretch of a heavy atom's bond to one of its light atoms can be several times too low. The layer's copies are spectators, and whatever the equation names is added to them. Every structure has that same count, which stay whole on the slab but are arranged anew, and its energy is taken against the layer alone, as its own search arranged it, which needn't be the lowest way. What is added can squeeze the spectators into the rest of a small cell, which can cost more than on a wide face at this coverage. Only a metal atom that is added, bare or in a complex, may bond to spectators, and not if one of its ligands is their like. Any other bond to one counts as another species, and so as another step. Whether such a layer would form, or last at a process's temperature, isn't tested here. Each reactant and product is at its lowest found, in a cell of its own with the whole layer.", "the_layer_alone_in_rev-vdW-DF2": {"copies_by_their_bonds": {"C to 1 Rh (×5)": 3}}, "search": "The learned potential PET-MAD began 18 scans and 40 guesses with the bonds half made, tried tops in 112 further arrangements of the spectators, and refined the lowest. DFT tried 4 of its lowest paths, and a lower one may exist. Moves between sites, of the spectators too, are taken to be faster than the step.", "known_errors": ["Against 15 barriers of small molecules on Ru, Rh, Ir and NiAl, derived from measurements (three are those of functionals that match molecular beams, one of them RPBE), the mean absolute error was 0.41 eV (46% of the mean size) in rev-vdW-DF2, 0.50 (55%) in r²SCAN+rVV10, 0.35 (39%) in optB88-vdW and 0.16 (18%) in RPBE. On average rev-vdW-DF2 put the 7 from the gas 0.56 eV (77%) too low, the 5 splittings on the surface 0.29 eV (31%) too low and the 3 recombinations 0.28 eV (22%) too high. In rev-vdW-DF2, 29 differences between them of over 0.2 eV (0.87 on average) were 58% off, and 86% had the right sign. So rev-vdW-DF2 missed our pass mark (0.2 eV and 25%, with differences under 50% off and 85% right in sign). RPBE met it. Trends between faces are barely tested. No measured case had a halogen, a precursor or a large ligand, or was on Mo or a silicide.", "That check is of clean faces. Among spectators only two values were checked, water's binding among O on Ru and CO's barrier to burning among O on Rh (with 0.44 of a layer, against the measured 0.5), and the mean absolute error was 0.18 eV (20% of the mean size) in rev-vdW-DF2, 0.33 (37%) in r²SCAN+rVV10, 0.18 (21%) in optB88-vdW and 0.27 (30%) in RPBE. These are too few for a pass.", "A lower arrangement may exist. A fragment that is no step's reactant has seldom had such a start.", "Of 161 random states and tops on covered faces, a search twice as long from another seed found one lower by over 0.1 eV for 29 (18%), by 1.12 eV at most, and only a higher one for 25. It found one for 1 of the 2 that had none.", "In 14 random cases with no spin in the narrower cells, VASP's r²SCAN+rVV10 gave the saddles' heights over their two ends within 0.008 eV of this program's on average (1.0% of their mean size), and 0.04 eV at worst."], "outcome": "On the lowest proposed path DFT couldn't converge this step's saddle, so the barrier is only an estimate, which may be too high or too low. The top is no stationary point: DFT relaxed it with its reacting coordinates held where PET-MAD's path was highest, and with springs on any other bond within the adsorbate that was about to part. ", "top_above_the_reactants_eV": {"clean": {"rev-vdW-DF2": 0.19, "r²SCAN+rVV10": 0.21, "optB88-vdW": 0.2, "RPBE": 0.26}}, "top_above_the_free_molecule_eV": {"clean": {"rev-vdW-DF2": -1.15, "r²SCAN+rVV10": -1.36, "optB88-vdW": -1.12, "RPBE": -0.06}}, "in_rev-vdW-DF2": {"apart": {"CH3CH2I*": "I to 3 Rh", "H*": "H to 3 Rh"}, "at_the_top": {"bonds_to_the_slab_Å": {"C1–Rh(s)": [2.27], "H2–Rh(s)": [1.67], "I8–Rh(s)": [2.66, 2.67, 2.84]}, "own_bonds_Å": {"C1–H3": 1.1, "C1–H4": 1.11, "C1–C5": 1.49, "C5–H6": 1.1, "C5–H7": 1.1, "C5–I8": 2.37}, "bader_charge_e": 0.02, "bader_charges_e": {"C1": -0.12, "H2": 0.03, "H3": 0.02, "H4": 0.04, "C5": -0.12, "H6": 0.02, "H7": 0.02, "I8": 0.14}, "work_function_eV": {"the_layer_alone": 3.77, "with_it": 3.63}, "wavenumbers_cm-1": "901i 55 70 78 113 120 215 275 351 488 685 784 930 958 1023 1076 1175 1376 1399 1689 2891 2931 2975 3055", "to_the_nearest_spectators_Å": ["H3–H(l) 2.42", "I8–H(l) 3.19", "I8–C(l) 3.89"]}}, "notes": ["CH2CH2I* has no energy on this layer, as no state was found in which both stay whole, with no bond between them that would count as another species.", "Some of the clean face's values are from a cell of another width.", "Past the top further bonds part, to give C2H4* + H* + I*, so the path doesn't end at the equation's products."], "doubts": ["The barrier to getting through the layer from the gas has no estimate here, and may be what limits this step."], "run_times": ["a search for a fragment's layers with the learned potential PET-MAD (196 atoms): 5,414 s on 16 vCPUs (AMD EPYC).", "anneals by molecular dynamics, and relaxations with a learned potential, and not DFT (148 atoms): 151 s on one shared H100.", "relaxations with a learned potential, and not DFT (148 atoms): 2 s on one shared H100.", "rev-vdW-DF2 relaxation of a slab in our DFT code, 4 runs (148 atoms): 280 to 813 s each on 16 vCPUs (AMD EPYC).", "rev-vdW-DF2 single point on a slab in our DFT code, with a search for lower electronic states, 4 runs (148 to 156 atoms): 108 to 1,952 s each on 16 vCPUs (AMD EPYC, Intel Xeon).", "a search for a fragment's poses with the learned potential PET-MAD (108 atoms): 525 s on 16 vCPUs (Intel Xeon).", "a search for a step's saddles with the learned potential PET-MAD, 2 runs (108 to 156 atoms): 1,815 to 2,993 s each on 16 vCPUs (AMD EPYC, Intel Xeon).", "a search for a fragment's poses among spectators with the learned potential PET-MAD (156 atoms): 606 s on 16 vCPUs (AMD EPYC).", "rev-vdW-DF2 search for a saddle and its ends in our DFT code, with the learned potential PET-MAD choosing the steps (156 atoms): 16,707 s on 16 vCPUs (Intel Xeon).", "r²SCAN+rVV10 single point on a slab in our DFT code, with a search for lower electronic states, 2 runs (148 to 156 atoms): 562 to 907 s each on 16 vCPUs (AMD EPYC, Intel Xeon).", "optB88-vdW single point on a slab in our DFT code, with a search for lower electronic states, 2 runs (148 to 156 atoms): 184 to 185 s each on 16 vCPUs (AMD EPYC, Intel Xeon).", "RPBE single point on a slab in our DFT code, with a search for lower electronic states, 2 runs (148 to 156 atoms): 149 to 217 s each on 16 vCPUs (AMD EPYC, Intel Xeon).", "rev-vdW-DF2 force constants of an adsorbate by finite differences in our DFT code, 2 runs (156 atoms): 1,289 to 1,528 s each on 16 vCPUs (Intel Xeon)."]}